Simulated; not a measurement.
{"formula": "Sr2CaV2O8", "space_group": "R-3m", "property": "elastic stiffness", "method": {"name": "r²SCAN, from the stresses under strains of about 1% with the atoms relaxed, at 0 K", "program": "dft", "known_error": "In our tests of r²SCAN on semiconductors and insulators without moments, the bulk modulus was typically 6% from the measured one (167 crystals), and the shear modulus 4%, mostly too high (57)."}, "notes": ["The constants are the independent ones, in Voigt's notation, with x along a and y in the plane of a and b.", "The first three moduli are a polycrystal's, as Hill's means of Reuss's and Voigt's bounds, and they give the sound speeds and the Debye temperature. The hydrostatic bulk modulus is a single crystal's, in the limit of zero pressure. The minimum conductivity is Cahill's estimate of what vibrations alone would carry in the same solid fully disordered, at high temperature, and isn't the crystal's.", "An elastically stable crystal can still have unstable vibrations.", "The remaining notes are on the crystal's structure and ground state.", "In our tests on thirteen oxides of pentavalent V, the gap in r²SCAN was from 13% narrower than the measured one to 30% wider, and more often wider."], "structure": {"cell": {"a": 5.592, "c": 19.776}, "sites": [["Sr", "6c", 0, 0, 0.1997], ["Ca", "3a", 0, 0, 0], ["V", "6c", 0, 0, 0.4033], ["O", "6c", 0, 0, 0.3187], ["O", "18h", 0.1657, 0.8343, 0.0982]], "relaxed_in": "r²SCAN", "starting_structure": "a calculated one from the Open Quantum Materials Database"}, "values": {"bulk_modulus_GPa": 94.5, "shear_modulus_GPa": 34.9, "young_modulus_GPa": 93.3, "poisson_ratio": 0.34, "elastically_stable": true, "elastic_constants_GPa": {"C11": 133, "C12": 53.5, "C13": 72.8, "C33": 223, "C44": 24.4, "C14": 0.7}, "density_g_per_cm3": 4.14, "hydrostatic_bulk_modulus_GPa": 90.6, "bulk_modulus_bounds_GPa": [90.6, 98.5], "shear_modulus_bounds_GPa": [32.9, 36.9], "universal_anisotropy_index": 0.69, "bulk_over_shear_modulus": 2.71, "young_moduli_along_x_y_z_GPa": [101, 101, 166], "linear_compressibilities_along_x_y_z_per_TPa": [4.86, 4.86, 1.31], "longitudinal_sound_speed_km_per_s": 5.84, "transverse_sound_speed_km_per_s": 2.9, "mean_sound_speed_km_per_s": 3.26, "debye_temperature_K": 405, "minimum_lattice_thermal_conductivity_W_per_m_K": 1.1}, "ground_state": {"method": "r²SCAN", "program": "dft", "energy_above_hull_meV_per_atom": 18, "magnetic_order": "none"}, "run_times": {"this_property": ["r²SCAN relaxation in a fixed cell for the elastic constants, 4 runs (13 atoms, 128 k-points, 5 steps): 11 to 17 s each on 16 vCPUs (AMD EPYC), summing to 53 s.", "r²SCAN relaxation in a fixed cell for the elastic constants (13 atoms, 128 k-points, 1 step): 9 s on 4 vCPUs (AMD EPYC).", "Together these used 15 vCPU-minutes."]}}